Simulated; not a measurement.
{"formula": "AgGaTe2", "space_group": "I-42d", "property": "relaxed structure and ground state", "method": {"name": "r²SCAN+D3", "program": "dft", "in_general": "The crystal is relaxed with density functional theory in a plane-wave PAW code, using r²SCAN+D3, with spin. That is r²SCAN, a meta-GGA functional, with the D3(BJ) correction for dispersion forces. DFT starts from a learned potential's guess (PET-MAD or PET-OMat) where that lies near the starting structure, and from the starting structure too where the guess goes far. A few collinear magnetic orders are tried wherever a moment survives, and the relaxation keeps the starting symmetry unless such an order lowers it. All this is at 0 K, for perfectly ordered crystals, without zero-point energy, spin–orbit coupling or a Hubbard U. D3 adds an attraction between pairs of atoms, whose strength goes by their elements and their numbers of neighbours. It is used with Becke–Johnson damping and without its three-body term. D4 has one, but its pair terms differ too, since they depend on charges and have other fitted numbers. In the binding between layers, chains or molecules, that difference outweighed the triples in about half of 38 crystals that we compared. For some elements the pairs' strength can change abruptly with the number of neighbours, which put steps of up to 75 meV per atom in the energies of their measured crystals as we scaled the cells. Such steps turned up with Cr, Mn, Fe, Co, Ni, Ge, Mo, Tc, Ru, Pd, In, Sn, W, Re, Tl and Pb, though seldom with some of them.", "caveats": ["Spin–orbit coupling, which is left out, may narrow this gap. In our tests on 257 tellurides, pooled over methods from PBE and r²SCAN to hybrids and G₀W₀, it took 0.2 eV off the gap in the median, and up to 0.6."]}, "values": {"volume_Å3_per_atom": 30.13, "density_g_per_cm3": 5.96, "formation_energy_eV_per_atom": -0.307, "band_gap_eV": 0.81, "least_direct_gap_eV": 0.81, "magnetic_order": "none"}, "structure": {"cell": {"a": 6.326, "c": 12.046}, "sites": [["Ag", "4a", 0, 0, 0], ["Ga", "4b", 0, 0, 0.5], ["Te", "8d", 0.2689, 0.25, 0.125]], "relaxed_in": "r²SCAN+D3", "starting_structure": "a measured one from the Crystallography Open Database", "before_relaxation": {"space_group": "I-42d", "cell": {"a": 6.288, "c": 11.94}, "sites": [["Ag", "4a", 0, 0, 0], ["Ga", "4b", 0, 0, 0.5], ["Te", "8d", 0.26, 0.25, 0.125]]}}, "measured": ["Measured at an unlisted temperature: a = 6.288 Å and c = 11.940 Å (Hahn et al., Zeitschrift für anorganische und allgemeine Chemie, 1953; COD 1509354). The relaxed volume is 2.1% larger. In the measured cell, the relaxed fractional coordinates put every atom within 0.06 Å of its measured place."], "notes_on_the_results": {"notes": ["Relaxed AgGaTe₂: space group I-42d, 8 atoms in the primitive cell, 30.13 Å³ per atom, 5.96 g/cm³", "Neighbours: Ag has 4 Te at 2.77 Å [AgTe₄ tetrahedron, angles 107 to 114°]. Ga has 4 Te at 2.63 Å [GaTe₄ tetrahedron]. Te has 2 Ga at 2.63 Å and 2 Ag at 2.77 Å.", "Formation energy: −0.307 eV per atom, from fcc Ag (space group Fm-3m), α-Ga (space group Cmce) and trigonal Te (space group P3_121).", "Magnetism: no moments survive from a start with parallel spins.", "Band gap (r²SCAN+D3): 0.81 eV, direct, at Γ. Spin–orbit coupling, which is left out, may narrow this gap. In our tests on 257 tellurides, pooled over methods from PBE and r²SCAN to hybrids and G₀W₀, it took 0.2 eV off the gap in the median, and up to 0.6."]}, "run_times": {"this_calculation": ["r²SCAN+D3 single point, 3 runs (8 atoms): from 11 s (147 k-points) to 16 s (36 k-points, spin-polarised) on 4 vCPUs (AMD EPYC), summing to 41 s.", "r²SCAN+D3 relaxation (8 atoms, 75 k-points, 5 steps): 28 s on 4 vCPUs (AMD EPYC).", "r²SCAN+D3 single point with band energies, 2 runs (8 atoms, 5×5×5 k-mesh): 10 s (bands at 3 k-points) and 25 s (bands at 61 k-points) on 4 vCPUs (AMD EPYC).", "s-dftd3, D3 dispersion energies at several volumes (8 atoms): 1 s on 4 vCPUs (Intel Xeon).", "Together these used 7.0 vCPU-minutes."]}}